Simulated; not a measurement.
{"material": "amorphous As₃₈Ge₂₇Se₃₅", "nominal_atomic_percent": {"As": 38.0, "Ge": 27.0, "Se": 35.0}, "how_its_cells_were_made": "A learned potential (a NEP) cooled 6 melts of about 100 atoms (starting temperature 1200 K) at 0.7 K/ps, under 0.3 GPa, and another, PET-MAD, annealed them. VASP, in r²SCAN+rVV10 without spin, then relaxed each glass's atoms and volume at 0 K. The melts were cooled under a load, which was chosen to bring six trial glasses near their measured densities. So fast a quench leaves more disorder than a real glass has, and the composition may really crystallise or unmix.", "cell": "Number 5 of 6. One cell's values scatter about the glass's.", "atoms_in_the_cell": {"As": 38, "Ge": 27, "Se": 35}, "structure": {"method": "A learned potential's quench, last relaxed in r²SCAN+rVV10 by our DFT code.", "cubic_cell_side_angstrom": 13.899, "positions_angstrom": {"As": [[2.27, 5.96, 10.53], [8.14, 6.85, 9.4], [5.68, 5.88, 11.46], [6.47, 6.41, 0.44], [2.06, 13.47, 4.39], [10.42, 8.17, 6.47], [5.51, 8.18, 1.91], [3.6, 1.1, 10.0], [13.54, 3.12, 9.62], [4.3, 8.37, 9.2], [12.39, 5.2, 9.01], [2.64, 11.28, 7.18], [3.55, 6.2, 12.66], [6.82, 2.71, 11.5], [10.56, 3.85, 3.67], [4.36, 2.92, 11.44], [10.11, 10.35, 5.34], [0.83, 4.17, 11.52], [3.27, 12.89, 13.17], [5.14, 11.83, 2.72], [8.97, 2.18, 4.59], [6.31, 8.1, 10.64], [4.4, 1.01, 0.24], [5.55, 0.32, 2.37], [1.63, 9.11, 0.69], [2.15, 4.91, 7.25], [12.83, 5.84, 11.36], [8.5, 13.0, 7.1], [8.34, 8.62, 7.68], [3.64, 13.33, 6.29], [12.3, 13.71, 2.58], [12.66, 10.88, 5.33], [9.89, 2.43, 8.9], [6.51, 0.14, 8.09], [2.69, 11.61, 2.95], [4.25, 4.72, 9.72], [0.63, 6.89, 0.11], [1.25, 2.7, 7.81]], "Ge": [[12.03, 0.65, 11.53], [3.38, 8.65, 12.87], [3.03, 7.72, 2.27], [7.5, 4.03, 2.46], [6.07, 12.1, 9.58], [12.29, 9.55, 7.41], [11.69, 8.9, 13.86], [7.43, 2.19, 9.14], [13.21, 2.54, 6.28], [9.86, 1.2, 6.76], [2.32, 4.55, 4.69], [3.53, 1.27, 3.37], [11.63, 2.66, 13.08], [11.66, 4.4, 5.75], [12.32, 2.36, 2.7], [0.12, 6.25, 7.51], [1.92, 0.92, 12.03], [9.59, 10.47, 1.6], [10.48, 13.72, 0.9], [5.51, 12.22, 5.07], [9.42, 6.65, 3.64], [13.67, 11.85, 13.17], [2.42, 10.1, 4.93], [4.85, 10.49, 8.03], [8.03, 4.05, 5.93], [4.83, 13.35, 11.31], [9.41, 9.86, 9.49]], "Se": [[9.31, 9.12, 13.58], [6.1, 10.13, 6.03], [0.21, 13.71, 1.14], [0.14, 13.34, 10.94], [11.94, 10.57, 1.74], [5.33, 9.6, 13.88], [3.05, 9.79, 10.79], [0.41, 2.64, 4.14], [6.88, 0.43, 12.24], [5.44, 4.4, 1.2], [11.23, 12.61, 12.79], [8.69, 9.37, 3.57], [2.68, 2.27, 1.41], [3.38, 7.92, 4.66], [0.37, 8.5, 8.29], [4.04, 2.81, 5.12], [7.15, 5.75, 4.45], [13.25, 3.36, 0.74], [8.49, 12.55, 1.46], [6.38, 3.79, 7.62], [12.96, 9.36, 12.02], [9.62, 1.96, 0.26], [0.22, 9.23, 4.4], [9.81, 5.0, 7.18], [11.35, 11.12, 8.93], [8.77, 5.94, 1.27], [10.82, 4.52, 11.88], [9.98, 7.8, 10.67], [7.98, 11.23, 10.8], [1.68, 5.77, 2.01], [7.61, 13.32, 4.87], [12.31, 6.9, 1.06], [12.99, 6.31, 5.32], [12.12, 0.44, 6.46], [10.15, 0.35, 10.11]]}}, "density": {"method": "The volume that VASP's r²SCAN+rVV10 gave after the learned potential's quench.", "known_error": "It was about 4% under the measured density in 32 chalcogenide glasses and films.", "g_per_cm3": 4.68}, "thermal_conductivity": {"method": "Calculated by the harmonic theory of Allen and Feldman, in r²SCAN+rVV10 without spin, by our plane-wave PAW DFT code. That relaxed the cell's atoms again at its volume, to 0.003 eV/Å, and found its force constants by perturbation theory, at 300 eV and Γ. They were interpolated to 4×4×4 wavevectors, with the long-ranged forces of the Born charges. A mode's diffusivity sums its couplings to the others by the heat flux, and we gave that sum's delta function a Gaussian's standard deviation of 0.45 meV, which is four spacings of the lower half of the modes. The modes have Bose–Einstein statistics, and the structure is frozen at every temperature. Anharmonicity, the long free paths of sound waves, any electrons' heat and a film's interfaces are left out.", "known_error": "It usually reads low, and it failed its check on changes. For about 35 chalcogenide glasses and films at room temperature, it gave a median of about 0.75 of the measured value, and 0.6 to 1.15 for eight in ten. Most bulk selenides read about 0.7, as did Ge₂Sb₂Te₅, the best-measured film, while one laboratory's films and two Te-rich glasses mostly read high. It followed the changes among bulk Ge–Ga–Se glasses, but among like tellurides it did worse than assuming none. Other temperatures are unchecked, and many such glasses soften or crystallise below 600 K.", "at_300_k_w_per_m_k": 0.166, "along_x_y_and_z_at_300_k_w_per_m_k": [0.146, 0.164, 0.187], "by_temperature_w_per_m_k": {"100 K": 0.147, "150 K": 0.157, "200 K": 0.162, "250 K": 0.164, "300 K": 0.166, "400 K": 0.167, "500 K": 0.168, "600 K": 0.168}}, "dielectric_response": {"method": "Perturbation theory in r²SCAN+rVV10 by our DFT code, on one shifted k-point, with the ions' part from the harmonic modes at Γ. One soft mode can dominate that part in a cell.", "known_error": "These weren't checked against measurements, and defect levels in a quenched cell's gap can inflate them. In 99 chalcogenide cells the electronic constant was a median 6% above that of a method in VASP, and the static one 9%. In this cell, the program warned that the k-points may be too few for this response.", "electronic_dielectric_constant": 10.2, "static_dielectric_constant": 14.0, "mean_born_charges_e": {"As": 0.02, "Ge": 1.99, "Se": -1.56}}, "run_times": ["r²SCAN+rVV10 relaxation, perturbation theory with a field and Allen–Feldman sums in our DFT code (100 atoms): 1,139 s on 16 vCPUs (AMD EPYC)."]}